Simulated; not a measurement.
{"material": "amorphous Zr₀.₆Ti₀.₄O₂ on GaN", "family": "amorphous insulators on GaN and silicon carbide", "design": {"channel": "GaN", "host": "Zr", "guest": "Ti", "share": 0.4, "nitrogen": 0}, "what": "one cell of amorphous Zr₀.₆Ti₀.₄O₂", "formula": "Ti14Zr21O70", "method": "Quenched from the melt with the learned potential PET-MAD, which also gave the vibrations, and relaxed with its cell in r²SCAN (our DFT code). The gap with vibrations is from one snapshot, so its difference from the gap at rest is noisy. A gap is at Γ. It passes over one filled level for every 20 anions, and up to as many empty ones that are spread over fewer than ten atoms. The optical permittivity is from r²SCAN in VASP.", "check_against_measurements": {"summary": "Barriers for holes were compared with 18 photoemission values from three groups, mostly of simple oxides on GaN. A change of insulator within one group's values was 0.63 eV off, against 1.03 eV for predicting no change, but among the metal oxides alone it was hardly better than predicting no change. Barriers for electrons failed the same check (1.6 eV off, no better than no change), and oxynitrides, the interface's own dipole and the other properties are unchecked.", "properties": {"barrier for holes": {"bar": "missed, with an error in a change of 0.63 eV, where 0.5 was allowed and predicting no change gives 1.03", "least_change_taken_as_resolved": "0.65 eV"}}, "failed": {"barrier for electrons": "an error in a change of 1.63 eV, against a bar of 0.50 and 1.60 for predicting no change"}}, "known_limit": "Against 12 measured cases on GaN and SiC, ten of this method's conduction edges were within about 0.8 eV, as often high as low. MgO's was about 3 eV too low, and that of an oxide of Al and Ti 1.5 eV too high. So a change in the barrier for electrons between insulators was no better than predicting none.", "caveats": ["By our own rule, a cell is partly crystallised if its cations' strongest Bragg peak is over half a perfect crystal's. Glassy ones have 0.15 to 0.4 of it, and some lie between.", "The hybrid's gaps of these glasses can miss those of real films by about 2 eV either way. Silica's is 9.9 eV against a measured 8.9 (Afanas'ev and Stesmans, 2000), and MgO's barriers on GaN are 2.3 eV for holes and 0.1 for electrons, against a measured 1.2 and 2.8 (Supardan and colleagues, 2019)."], "quench_ps": 14.4, "partly_crystallised": false, "density_g_cm3": 4.686, "optical_permittivity_zz": 4.886, "gap_ev": {"r2scan": 3.704, "hse06": 4.925, "dielectric_dependent_pbe0": 5.252, "dielectric_dependent_pbe0_with_vibrations": 4.677}, "cations": {"Ti": {"anions_around": 5.5, "median_bond_angstrom": 1.916}, "Zr": {"anions_around": 6.571, "median_bond_angstrom": 2.125}}, "largest_force_left_ev_angstrom": 0.022, "structure_from_learned_potential": {"lattice_angstrom": [[10.939, 0.0, 0.0], [0.0, 10.939, 0.0], [0.0, 0.0, 10.939]], "sites_fractional": [["Ti", 0.9283, 0.1186, 0.3168], ["O", 0.3293, 0.5821, 0.0245], ["O", 0.5635, 0.3619, 0.1533], ["Ti", 0.4361, 0.1902, 0.9495], ["O", 0.6593, 0.9847, 0.4672], ["O", 0.6467, 0.2103, 0.8546], ["O", 0.8142, 0.167, 0.0402], ["O", 0.8874, 0.9851, 0.4168], ["O", 0.2339, 0.88, 0.9995], ["O", 0.2839, 0.1126, 0.98], ["O", 0.102, 0.6472, 0.1769], ["O", 0.3924, 0.3544, 0.9778], ["O", 0.7531, 0.1667, 0.6095], ["O", 0.0528, 0.1696, 0.4194], ["Zr", 0.2909, 0.9771, 0.84], ["Ti", 0.2478, 0.9457, 0.366], ["Zr", 0.6903, 0.4915, 0.1592], ["O", 0.8262, 0.4037, 0.7789], ["Ti", 0.7907, 0.2714, 0.9198], ["Zr", 0.2032, 0.7688, 0.6378], ["O", 0.9856, 0.3619, 0.9681], ["Ti", 0.8685, 0.2968, 0.6449], ["Zr", 0.484, 0.7018, 0.34], ["O", 0.9877, 0.0204, 0.1878], ["O", 0.526, 0.581, 0.1974], ["O", 0.6208, 0.9751, 0.6993], ["O", 0.0349, 0.287, 0.6263], ["Zr", 0.9314, 0.6753, 0.1039], ["O", 0.0139, 0.7475, 0.6565], ["O", 0.2146, 0.6085, 0.5442], ["O", 0.1749, 0.8131, 0.4546], ["O", 0.752, 0.9805, 0.2143], ["Zr", 0.4321, 0.329, 0.5076], ["Ti", 0.1274, 0.1356, 0.5766], ["O", 0.8768, 0.7748, 0.2434], ["Zr", 0.3428, 0.5026, 0.8586], ["O", 0.1283, 0.8712, 0.7954], ["O", 0.4319, 0.1347, 0.7879], ["O", 0.0295, 0.0439, 0.9628], ["Zr", 0.4021, 0.439, 0.1595], ["Ti", 0.0288, 0.3909, 0.1249], ["O", 0.9881, 0.0415, 0.6172], ["Ti", 0.9771, 0.7837, 0.8258], ["Zr", 0.0012, 0.4917, 0.8331], ["Zr", 0.8094, 0.9739, 0.5967], ["Zr", 0.1614, 0.0206, 0.1042], ["O", 0.3651, 0.3489, 0.325], ["Zr", 0.8538, 0.9894, 0.0565], ["O", 0.1662, 0.1065, 0.7477], ["O", 0.6285, 0.8055, 0.2955], ["Zr", 0.1314, 0.6338, 0.3699], ["Zr", 0.4795, 0.9475, 0.5498], ["Ti", 0.5878, 0.1823, 0.7001], ["Zr", 0.1698, 0.4333, 0.5963], ["O", 0.8609, 0.6445, 0.7909], ["O", 0.2474, 0.2714, 0.5194], ["O", 0.2356, 0.1002, 0.2584], ["O", 0.7874, 0.1974, 0.3347], ["O", 0.0084, 0.5142, 0.6503], ["O", 0.7443, 0.6316, 0.0306], ["O", 0.4932, 0.1401, 0.5359], ["O", 0.6171, 0.7259, 0.7951], ["O", 0.9628, 0.6356, 0.4268], ["O", 0.6858, 0.5713, 0.6165], ["O", 0.8984, 0.4943, 0.1625], ["O", 0.7193, 0.5397, 0.3425], ["O", 0.014, 0.2588, 0.2167], ["O", 0.8268, 0.4055, 0.5276], ["Zr", 0.1856, 0.2815, 0.3224], ["O", 0.1284, 0.445, 0.4028], ["O", 0.3609, 0.4427, 0.6449], ["O", 0.4048, 0.8964, 0.3819], ["O", 0.1979, 0.3908, 0.1597], ["O", 0.0445, 0.641, 0.9291], ["O", 0.1772, 0.4418, 0.7984], ["O", 0.9267, 0.8259, 0.9921], ["O", 0.6819, 0.9178, 0.9956], ["O", 0.5993, 0.316, 0.4132], ["O", 0.8753, 0.9243, 0.7821], ["O", 0.54, 0.0899, 0.282], ["O", 0.3136, 0.6474, 0.2873], ["O", 0.2426, 0.0383, 0.5057], ["O", 0.5167, 0.0967, 0.0502], ["Ti", 0.7819, 0.8578, 0.3475], ["Zr", 0.4954, 0.6058, 0.6457], ["O", 0.1845, 0.8737, 0.2228], ["O", 0.5715, 0.3333, 0.6453], ["O", 0.721, 0.4127, 0.9822], ["O", 0.3337, 0.6619, 0.7471], ["Ti", 0.6047, 0.8808, 0.8469], ["O", 0.7944, 0.7997, 0.5227], ["Zr", 0.7036, 0.5607, 0.8579], ["Ti", 0.6733, 0.4584, 0.4722], ["Zr", 0.5691, 0.9539, 0.1559], ["Ti", 0.6371, 0.1458, 0.394], ["O", 0.5252, 0.514, 0.8177], ["O", 0.9, 0.185, 0.8015], ["O", 0.3407, 0.9028, 0.6686], ["O", 0.4998, 0.5258, 0.4704], ["Ti", 0.006, 0.0582, 0.7972], ["O", 0.4997, 0.756, 0.5342], ["O", 0.4521, 0.8979, 0.8898], ["Zr", 0.8749, 0.6324, 0.5807], ["Zr", 0.2761, 0.7384, 0.1151], ["O", 0.4371, 0.8175, 0.1591]]}, "structure_after_r2scan": {"lattice_angstrom": [[10.873, -0.114, 0.039], [-0.114, 10.992, 0.22], [0.039, 0.22, 10.993]], "sites_fractional": [["Ti", 0.929, 0.1208, 0.3182], ["O", 0.3336, 0.5877, 0.0255], ["O", 0.5615, 0.3573, 0.1476], ["Ti", 0.4418, 0.1928, 0.9454], ["O", 0.6612, 0.9873, 0.4688], ["O", 0.6328, 0.2125, 0.8595], ["O", 0.8089, 0.1491, 0.0385], ["O", 0.8928, 0.9823, 0.4194], ["O", 0.2351, 0.8852, 0.0011], ["O", 0.2825, 0.1167, 0.9727], ["O", 0.1041, 0.6647, 0.1782], ["O", 0.3893, 0.3542, 0.9755], ["O", 0.748, 0.1663, 0.6118], ["O", 0.044, 0.1816, 0.424], ["Zr", 0.2938, 0.9772, 0.8387], ["Ti", 0.25, 0.9559, 0.3656], ["Zr", 0.6931, 0.4836, 0.159], ["O", 0.8238, 0.3956, 0.7757], ["Ti", 0.7862, 0.2619, 0.9243], ["Zr", 0.2081, 0.7708, 0.6343], ["O", 0.9829, 0.3505, 0.9636], ["Ti", 0.8666, 0.294, 0.6469], ["Zr", 0.4885, 0.6923, 0.3334], ["O", 0.9941, 0.0255, 0.1926], ["O", 0.5277, 0.5732, 0.1983], ["O", 0.6228, 0.9727, 0.7045], ["O", 0.0354, 0.2906, 0.6371], ["Zr", 0.9345, 0.6728, 0.1006], ["O", 0.0166, 0.7481, 0.6525], ["O", 0.2146, 0.611, 0.545], ["O", 0.1805, 0.8134, 0.4508], ["O", 0.7533, 0.989, 0.228], ["Zr", 0.431, 0.3255, 0.504], ["Ti", 0.1237, 0.1389, 0.5804], ["O", 0.8744, 0.7966, 0.2168], ["Zr", 0.3409, 0.5094, 0.8632], ["O", 0.1342, 0.8588, 0.7967], ["O", 0.429, 0.1308, 0.7871], ["O", 0.0269, 0.0343, 0.9651], ["Zr", 0.402, 0.4356, 0.1554], ["Ti", 0.0291, 0.3873, 0.1159], ["O", 0.9764, 0.0537, 0.6215], ["Ti", 0.9802, 0.7774, 0.8217], ["Zr", 0.9969, 0.4858, 0.8282], ["Zr", 0.8068, 0.9717, 0.5979], ["Zr", 0.1663, 0.0282, 0.1031], ["O", 0.3631, 0.3497, 0.3234], ["Zr", 0.8607, 0.9709, 0.071], ["O", 0.1604, 0.1004, 0.7491], ["O", 0.6339, 0.8055, 0.307], ["Zr", 0.1329, 0.6397, 0.3716], ["Zr", 0.4888, 0.9393, 0.5506], ["Ti", 0.5851, 0.1796, 0.7001], ["Zr", 0.17, 0.4345, 0.5964], ["O", 0.8621, 0.636, 0.7863], ["O", 0.2439, 0.2716, 0.5201], ["O", 0.2308, 0.1117, 0.26], ["O", 0.791, 0.2022, 0.3388], ["O", 0.0074, 0.5156, 0.6457], ["O", 0.7426, 0.6246, 0.0337], ["O", 0.4924, 0.1375, 0.538], ["O", 0.631, 0.7294, 0.8133], ["O", 0.9578, 0.6527, 0.4185], ["O", 0.6837, 0.5723, 0.6089], ["O", 0.9047, 0.49, 0.1589], ["O", 0.7254, 0.5396, 0.3366], ["O", 0.0122, 0.2589, 0.2152], ["O", 0.8274, 0.406, 0.5276], ["Zr", 0.1795, 0.288, 0.3242], ["O", 0.1275, 0.4506, 0.4048], ["O", 0.3609, 0.4398, 0.6372], ["O", 0.4092, 0.9209, 0.383], ["O", 0.1957, 0.3968, 0.1576], ["O", 0.0373, 0.6285, 0.9328], ["O", 0.1772, 0.4489, 0.7975], ["O", 0.9257, 0.819, 0.983], ["O", 0.681, 0.9182, 0.0107], ["O", 0.5998, 0.3192, 0.4094], ["O", 0.8767, 0.9158, 0.7789], ["O", 0.5458, 0.102, 0.2809], ["O", 0.3128, 0.6501, 0.2892], ["O", 0.2205, 0.0356, 0.5071], ["O", 0.5061, 0.0904, 0.0516], ["Ti", 0.791, 0.8577, 0.3465], ["Zr", 0.4909, 0.5943, 0.6351], ["O", 0.2013, 0.8842, 0.2219], ["O", 0.5688, 0.331, 0.6421], ["O", 0.7289, 0.4079, 0.9833], ["O", 0.3384, 0.6599, 0.7415], ["Ti", 0.609, 0.8803, 0.8586], ["O", 0.7922, 0.8003, 0.5274], ["Zr", 0.7016, 0.5596, 0.8603], ["Ti", 0.6771, 0.4582, 0.4692], ["Zr", 0.571, 0.9601, 0.1678], ["Ti", 0.6383, 0.151, 0.3965], ["O", 0.5242, 0.5143, 0.8131], ["O", 0.8893, 0.1777, 0.8056], ["O", 0.3428, 0.9071, 0.6671], ["O", 0.5015, 0.522, 0.4621], ["Ti", 0.9972, 0.0555, 0.8008], ["O", 0.4884, 0.7502, 0.528], ["O", 0.4519, 0.8905, 0.8889], ["Zr", 0.8754, 0.6346, 0.5775], ["Zr", 0.2808, 0.7438, 0.1157], ["O", 0.4464, 0.8137, 0.167]]}, "run_times": ["r²SCAN and HSE06 on the channel's crystal in our DFT code (4 atoms): 11 s on 16 vCPUs (Intel Xeon).", "melt, quench and vibrations of the glass with PET-MAD, 6 runs (105 atoms): 2,204 to 2,506 s each on 4 vCPUs (AMD EPYC).", "r²SCAN relaxation of the glass in our DFT code, 6 runs (105 atoms): 229 to 558 s each on 16 vCPUs (AMD EPYC).", "levels of the glass in our DFT code, once with HSE06 and twice with dielectric-dependent PBE0, 6 runs (105 atoms): 241 to 384 s each on 16 vCPUs (AMD EPYC).", "melt and quench of the insulator on the channel with PET-MAD, 10 runs (282 atoms): 758 to 1,678 s each on 16 vCPUs (AMD EPYC, Intel Xeon).", "r²SCAN relaxation of the stack in our DFT code, 10 runs (372 atoms): 337 to 527 s each on 16 vCPUs (AMD EPYC, Intel Xeon)."]}